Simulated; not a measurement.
{"formula": "Ca3Fe2Si3O12", "space_group": "Ia-3d", "property": "the elastic constants, and the bulk, shear and Young's moduli", "method": {"name": "small strains, starting from the crystal as relaxed in PBE+U (U = 3.5 eV on Fe)", "program": "our DFT code", "run_in": "PBE+U", "as_run": ["Our DFT code strained the relaxed crystal, in PBE+U."], "in_general": "The cell is strained slightly along each independent direction, its atoms are relaxed, and the elastic constants are read from the stresses, in the ground state's own method and magnetic order. The moduli are Hill's means for a dense polycrystal at 0 K. They say how a perfect crystal gives at first, and nothing of when it yields or breaks. Our DFT code, VASP or ABINIT gives the forces and stresses, and our own scripts fit the constants to them. Outside our DFT code they also relax the atoms, and they correct VASP's stress for its cutoff."}, "notes": ["Our DFT code strained the relaxed crystal, in PBE+U."], "structure": {"cell": {"a": 12.196}, "sites": [["Ca", "24c", 0.125, 0, 0.25], ["Fe", "16a", 0, 0, 0], ["Si", "24d", 0.375, 0, 0.25], ["O", "96h", 0.0391, 0.0488, 0.6561]], "relaxed_in": "PBE+U (U = 3.5 eV on Fe)", "starting_structure": "a measured one from the Crystallography Open Database"}, "values": {"bulk_modulus_in_GPa": 136, "shear_modulus_in_GPa": 77, "Young's_modulus_in_GPa": 193}, "notes_on_the_results": {"notes": ["Elastic constants in GPa (atoms relaxed under strains of about 1%): C₁₁ = 247, C₁₂ = 80.6, C₄₄ = 72.3.", "A polycrystal, by Hill's mean: bulk modulus 136 GPa, shear modulus 76.5 GPa, Young's modulus 193 GPa, Poisson's ratio 0.26."]}, "run_times": {"this_calculation": ["Our DFT code, PBE+U relaxation in a fixed cell for the elastic constants, 3 runs (160 atoms, 3×3×3 k-mesh, spin-polarised): from 1.9 min (3 steps) to 12 min (5 steps) on 16 vCPUs (AMD EPYC), summing to 20 min."]}}